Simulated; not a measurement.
{"formula": "C18H18AuN6NaO2S6", "space_group": "P-1", "property": "band gap", "method": {"name": "HSE06, without phonons or spin–orbit coupling, but for the values that name the coupling", "program": "dft", "known_error": "In our tests on 150 semiconductors to which it gave 1 to 4 eV, HSE06 missed the measured gap by 0.3 eV on average, and was up to about 1 eV too narrow in ionic ones."}, "notes": ["The change that spin–orbit coupling makes to the gap is from HSE06 made self-consistent with it.", "Coordinates of k are in the reciprocal axes of the conventional cell."], "structure": {"cell": {"a": 8.453, "b": 8.46, "c": 9.099, "alpha": 104, "beta": 95.68, "gamma": 101.73}, "sites": [["Na", "1a", 0, 0, 0], ["Au", "1b", 0, 0, 0.5], ["C", "2i", 0.0437, 0.5334, 0.7912], ["C", "2i", 0.0563, 0.3714, 0.7274], ["C", "2i", 0.1465, 0.6268, 0.9288], ["C", "2i", 0.1667, 0.2974, 0.8034], ["C", "2i", 0.2615, 0.5539, 0.0012], ["C", "2i", 0.2701, 0.3882, 0.9371], ["C", "2i", 0.2811, 0.2238, 0.3067], ["C", "2i", 0.4382, 0.7553, 0.7415], ["C", "2i", 0.4998, 0.2987, 0.5229], ["O", "2i", 0.2195, 0.1737, 0.17], ["N", "2i", 0.1565, 0.7876, 0.004], ["N", "2i", 0.3547, 0.6601, 0.1293], ["N", "2i", 0.4405, 0.2558, 0.36], ["H", "2i", 0.04, 0.4103, 0.2651], ["H", "2i", 0.2061, 0.2461, 0.3985], ["H", "2i", 0.3541, 0.3327, 0.9932], ["H", "2i", 0.3523, 0.6333, 0.7174], ["H", "2i", 0.3695, 0.8472, 0.7232], ["H", "2i", 0.3999, 0.3132, 0.5881], ["H", "2i", 0.4045, 0.5854, 0.4424], ["H", "2i", 0.447, 0.8001, 0.4497], ["H", "2i", 0.4992, 0.793, 0.8598], ["S", "2i", 0.0629, 0.7387, 0.4507], ["S", "2i", 0.1724, 0.0866, 0.7334], ["S", "2i", 0.2994, 0.8344, 0.151]], "relaxed_in": "r²SCAN+rVV10", "starting_structure": "a measured one from the Crystallography Open Database"}, "values": {"band_gap_eV": 2.25, "gap_type": "direct", "valence_top_at": "Γ", "conduction_bottom_at": "Γ", "least_direct_gap_eV": 2.25, "band_gap_with_spin_orbit_eV": 2.28, "least_direct_gap_with_spin_orbit_eV": 2.28}, "ground_state": {"method": "r²SCAN+rVV10", "program": "dft", "energy_above_hull_meV_per_atom": 202, "band_gap_eV": 1.54, "band_gap_with_spin_orbit_eV": 1.56, "magnetic_order": "none"}, "notes_on_the_results": {"notes": ["The conduction bands are as low at the zone-boundary point k = (0.5, 0, 0), to within 0.01 eV."]}, "run_times": {"this_property": ["HSE06 single point with band energies (52 atoms, 18 k-points, bands at 7 k-points): 53 s on 32 vCPUs (AMD EPYC).", "HSE06 single point with band energies (52 atoms, 8 k-points, bands at 1 k-point): 36 s on 16 vCPUs (AMD EPYC).", "HSE06+SOC single point with band energies (52 atoms, 8 k-points, bands at 1 k-point): 2.5 min on 32 vCPUs (AMD EPYC).", "Together these used 2.0 vCPU-hours."]}}